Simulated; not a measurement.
{"formula": "Ni3Co3Te8", "space_group": "R-3m", "property": "orbital make-up of the electronic states", "method": {"name": "r²SCAN, with Löwdin's projections of the states", "program": "our DFT code", "known_error": "In our tests on 61 crystals, our DFT code and VASP agreed within 0.05 eV on a centre and 1 point on a share nine times in ten, but another choice of orbitals often changes a share by 10 to 60% of itself, and typically moves a centre by 0.1 eV, or by 0.3 for an early metal's d and 0.7 for a metal's p."}, "notes": ["Our DFT code projects the states on free atoms' orbitals, made orthogonal by Löwdin's method, and our own script averages over energy, so counts and shares are approximate.", "A shell's centre is the mean energy of the middle 80% of its filled states, over all its element's atoms, and its marks are the means around their 10% and 90% points. Its count includes its share of the bonds, so a formally empty shell has one too.", "Energies are from the Fermi level, and states are counted down to −12 eV, or −17 for Te 5s and Te 5p. A shell may have gaps between its marks, so its centre is a mean and needn't be a level. Weight in a distant band can pull a mark far out, and the centre too.", "Densities of states are of both spins, and are converged to about 5%, except beside narrow peaks and in dips. Those at the Fermi level are averaged over about 0.1 eV, so beside a steep edge they take in its tail.", "The rest of the states lies in shells that aren't named, such as most elements' outer s, or in no orbital, as between the atoms. Most metals' empty p shells aren't projected on, so their neighbours' counts and shares take in part of that weight.", "These states are calculated without spin–orbit coupling, which would split Te 5p."], "values": {"filled_shells": {"Ni 3d": {"electrons_per_atom": 8.9, "centre_eV": -2.02, "lower_mark_eV": -3.7, "upper_mark_eV": -0.9}, "Co 3d": {"electrons_per_atom": 8.0, "centre_eV": -1.81, "lower_mark_eV": -3.7, "upper_mark_eV": -0.9}, "Te 5s": {"electrons_per_atom": 1.8, "centre_eV": -11.91, "lower_mark_eV": -13.2, "upper_mark_eV": -8.5}, "Te 5p": {"electrons_per_atom": 4.2, "centre_eV": -3.78, "lower_mark_eV": -6.0, "upper_mark_eV": -1.2}}, "states_at_the_fermi_level_per_eV_per_atom": 0.42, "mean_states_per_eV_per_atom_in_ranges_from_the_fermi_level": {"−1.5 to 0 eV": 1.15, "−0.3 to 0 eV": 0.35, "0 to 0.3 eV": 0.38, "0 to 1.5 eV": 0.56}, "shares_at_the_fermi_level_percent": {"Te 5p": 47, "Co 3d": 23, "Ni 3d": 23, "Te 5s": 1, "the rest": 5}, "states_at_the_fermi_level_per_eV_per_atom_of_its_element": {"Ni 3d": 0.45, "Co 3d": 0.45, "Te 5s": 0.009, "Te 5p": 0.35}}, "structure": {"cell": {"a": 7.455, "c": 18.432}, "sites": [["Ni", "3a", 0, 0, 0], ["Ni", "6c", 0, 0, 0.3744], ["Co", "9d", 0.5, 0, 0.5], ["Te", "6c", 0, 0, 0.2409], ["Te", "18h", 0.1556, 0.8444, 0.0877]], "relaxed_in": "r²SCAN", "starting_structure": "a calculated one from the Alexandria database"}, "ground_state": {"method": "r²SCAN", "program": "our DFT code", "energy_above_hull_meV_per_atom": 0, "magnetic_order": "none"}, "notes_on_the_results": {"notes": ["Within 1.5 eV of the Fermi level the density of states, per eV and atom and averaged over about 0.1 eV, is highest (2.69) at −1.35 eV. It stays above half of that from −1.83 to −0.98 eV, which reaches beyond those 1.5 eV. Within 1.5 eV of the Fermi level it is lowest (0.24) at −0.30 eV."]}, "run_times": {"this_property": ["Our DFT code, r²SCAN single point with density of states (14 atoms, 6×6×6 k-mesh, 11×11×11 k-mesh for the density of states): 43 s on 16 vCPUs (AMD EPYC)."]}}